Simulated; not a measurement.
{"material": "amorphous SiO₂/largely crystalline HfO₂ with an oxide layer of 75% V and 25% Lu", "family": "dipole layers between amorphous silica and largely crystalline hafnia", "design": {"dopant": "Lu", "codopant": "V", "share": 75}, "added_cations_1e14_per_cm2": {"Lu": 1.81, "V": 5.44}, "method": "Learned potentials made this structure. NEP89 quenched the two films, and PET-MAD relaxed them, and then, with every mass set to 25 u, melted the middle of the stack at 5000 K, held it at 3200 K for 4.5 ps, cooled it to 1400 K in 9 ps and then to 100 K, and relaxed it. r²SCAN at 500 eV (PAW, Γ point, dipole correction) then relaxed it for up to 12 steps, towards 0.12 eV/Å. Atoms tagged 0 stayed where the potentials put them, and those tagged 2 moved as one body. The undoped stacks' and crystalline oxides' values were calculated beforehand in the DFT code, with the same PAW files. A threshold shift is the vacuum step of a blank, which is the same stack with a layer of HfO₂, less this stack's.", "check_against_measurements": "This method missed its check: for six elements, differences between mean shifts were 0.32 V off, where 0.25 was allowed and predicting no change gives 0.44. That supports a large change's direction, and not its size. The other quantities are unchecked. No measured shift was compared for Lu. No measured shift was compared for V.", "limits": "There is no silicon channel, gate metal or fixed charge, and the layer was put at the interface by hand. The potentials have no explicit long-range electrostatics. PET-MAD's energies favour large dipoles more than r²SCAN's do, so it probably exaggerates differences between layers. The slab's free faces can set its gap. The melt's height is fixed by an assumed volume for each oxide, which the added thickness mostly repeats.", "note": "This is one small glass. Its step scatters from glass to glass by 0.6 to 1.2 V, depending on the layer, so only the mean of many is a prediction. A state's shares are as the DFT code divides it among the atoms, and another division would give other shares.", "zero_of_the_shifts": "The blank only adds HfO₂ to HfO₂, which should shift nothing, yet its vacuum step lies 0.26 ± 0.05 V from that of the stack with no layer, for an unknown cause. So the zero of these shifts is unsure by about that much, and those from the blank were mostly more negative than the measured ones. This layer's mean shift is negative from the blank and positive from the stack with no layer, so the calculation doesn't show which way it moves a threshold.", "threshold_shift_of_all_cells_V": {"mean": -0.112, "standard_error": 0.066, "cells": 127, "mean_from_the_stack_with_no_layer": 0.15}, "r2SCAN": {"vacuum_step_hafnia_less_silica_eV": -1.453, "slab_gap_eV": 1.977, "highest_filled_state_shares": {"O": 0.92, "Si": 0.01, "Hf": 0.02, "V": 0.02, "Lu": 0.04}, "lowest_empty_state_shares": {"O": 0.26, "Si": 0.01, "Hf": 0.02, "V": 0.72, "Lu": 0.0}, "threshold_shift_V": -0.376, "largest_force_left_eV_per_angstrom": 0.486, "dopants": {"Lu": {"effective_coordination_number": 5.5, "oxygen_bond_angstrom": 2.188, "share_of_its_oxygens_on_Si": 0.25, "share_of_its_oxygens_on_Hf": 0.75}, "V": {"effective_coordination_number": 3.65, "oxygen_bond_angstrom": 1.709, "share_of_its_oxygens_on_Si": 0.18, "share_of_its_oxygens_on_Hf": 0.5}}, "Si_O_Si_bridges": 44, "oxygens_on_one_Si": 8, "O_O_bonds": 0}, "structure_from_the_learned_potentials": {"cell_angstrom": [10.5, 10.5, 30.0], "elements": "O O Si O O Si O O O O Si Si O Si O O Si Si Si O Si O O O Si Si O O O O Si Si O O O O Si O O O O O Si O Si Si O Si O O O O Si O O O O O O O O Si O Si Si Si O O Si O O O O O Hf O O O O O O Hf Hf Hf Hf O Hf Hf O O O O O O O Hf O Hf O O O O O O Hf O Hf Hf O O Hf O Hf O O O O O Hf Hf Hf O O Hf O O O Hf O O O Hf Hf O O Hf O O O O Hf Hf O O O O V O O V O O O O Lu V O O V V Lu O O O O O O O O V", "tags": "10011100110111100111001010010100011010000001010000110001011001111111010121122121211112211111222221211221122211222122111111112222111221221211222211111111111111111111111111", "positions_angstrom": [[9.198, 4.07, 12.191], [4.109, 6.675, 7.486], [1.584, 4.051, 8.009], [9.109, 9.473, 12.112], [7.391, 5.521, 11.037], [2.012, 3.174, 10.707], [2.352, 7.379, 5.733], [8.678, 5.124, 7.626], [3.013, 2.134, 9.985], [8.87, 3.416, 9.715], [1.629, 8.667, 6.453], [8.449, 5.517, 12.251], [0.353, 8.459, 13.625], [1.833, 8.732, 9.684], [6.689, 0.05, 12.136], [1.655, 8.47, 8.08], [7.398, 9.168, 8.542], [3.945, 7.731, 11.51], [8.107, 10.476, 11.378], [8.822, 10.105, 15.09], [3.836, 0.393, 6.311], [2.869, 3.189, 7.541], [2.893, 7.093, 12.491], [0.127, 3.354, 7.845], [4.449, 3.186, 12.128], [7.943, 5.652, 6.262], [7.91, 9.407, 5.442], [3.204, 7.985, 10.083], [6.96, 10.434, 7.622], [5.104, 6.627, 11.16], [5.672, 6.67, 7.906], [6.789, 10.482, 6.001], [5.194, 10.15, 5.761], [0.644, 8.389, 10.778], [4.473, 9.174, 12.154], [5.534, 3.272, 6.667], [10.175, 8.269, 12.124], [0.074, 8.82, 5.966], [6.182, 8.06, 8.602], [6.534, 6.389, 6.575], [7.602, 4.289, 5.39], [2.514, 9.981, 6.059], [3.943, 3.288, 6.312], [4.838, 0.253, 10.182], [9.007, 8.393, 6.168], [0.615, 1.872, 16.03], [3.984, 0.674, 7.916], [2.973, 6.073, 6.48], [8.116, 2.613, 7.293], [3.692, 1.853, 5.557], [0.566, 2.577, 11.107], [1.764, 4.345, 9.611], [9.042, 3.619, 8.141], [3.614, 4.779, 5.658], [7.008, 1.477, 5.357], [5.273, 3.884, 10.895], [8.846, 6.849, 5.615], [2.879, 3.614, 12.009], [7.573, 5.538, 13.667], [8.65, 8.45, 7.766], [5.913, 5.393, 8.874], [3.476, 0.703, 9.434], [8.723, 1.472, 11.396], [9.471, 2.876, 11.121], [5.124, 0.121, 11.766], [5.878, 5.357, 10.508], [9.424, 6.808, 12.058], [4.599, 1.572, 12.37], [7.038, 2.917, 6.127], [7.854, 9.798, 9.929], [1.665, 5.462, 7.231], [9.802, 1.725, 16.977], [0.544, 5.909, 24.637], [1.634, 4.341, 18.724], [2.783, 4.225, 20.477], [8.184, 7.65, 22.628], [5.464, 0.655, 22.823], [0.349, 5.721, 16.979], [8.228, 2.398, 24.582], [6.69, 0.885, 18.84], [0.538, 2.409, 24.642], [5.401, 9.587, 18.73], [2.909, 7.697, 20.575], [0.182, 5.868, 19.188], [5.381, 2.412, 19.413], [0.537, 9.412, 24.643], [6.936, 4.149, 24.21], [8.078, 7.629, 20.552], [3.833, 9.06, 17.441], [9.316, 9.375, 21.0], [7.235, 1.946, 16.356], [9.305, 5.844, 20.981], [8.184, 4.147, 22.624], [8.228, 9.395, 24.588], [5.463, 4.154, 22.82], [1.686, 7.66, 24.214], [0.213, 0.657, 22.826], [2.7, 0.617, 20.483], [2.934, 7.666, 22.627], [1.32, 0.439, 18.993], [9.161, 0.339, 18.98], [8.184, 0.646, 22.63], [5.463, 7.658, 22.822], [1.563, 5.994, 20.644], [1.86, 4.295, 16.532], [0.211, 7.659, 22.827], [4.348, 2.405, 23.109], [6.934, 7.65, 24.213], [6.973, 3.616, 18.507], [4.126, 2.466, 20.99], [1.684, 0.659, 24.217], [8.233, 5.894, 24.583], [9.599, 2.404, 23.111], [1.697, 2.463, 20.594], [5.787, 2.403, 24.637], [2.979, 9.411, 24.587], [4.182, 0.795, 19.017], [4.07, 9.461, 20.93], [8.139, 4.058, 20.465], [8.23, 0.217, 17.112], [0.153, 9.357, 19.314], [1.549, 9.275, 20.814], [1.736, 8.154, 15.809], [7.917, 0.63, 20.527], [2.935, 4.158, 22.624], [2.984, 5.91, 24.578], [2.982, 2.413, 24.586], [9.601, 5.904, 23.11], [4.66, 7.587, 19.334], [4.049, 5.894, 21.025], [6.818, 5.901, 20.265], [9.597, 9.406, 23.114], [6.933, 0.65, 24.214], [9.164, 7.43, 15.689], [5.791, 5.903, 24.634], [4.351, 5.906, 23.105], [9.52, 4.222, 19.028], [0.213, 4.154, 22.826], [6.078, 6.149, 17.794], [9.302, 2.325, 20.873], [1.689, 4.157, 24.212], [4.347, 9.407, 23.112], [5.786, 9.403, 24.64], [2.934, 0.664, 22.63], [8.496, 4.506, 16.179], [4.444, 4.287, 19.083], [2.644, 7.867, 17.233], [6.846, 9.21, 20.255], [3.207, 6.32, 17.251], [5.35, 5.951, 19.179], [1.586, 7.81, 18.732], [6.797, 9.372, 17.344], [5.882, 4.3, 15.942], [0.782, 0.443, 15.194], [1.972, 6.697, 14.201], [10.323, 9.438, 15.311], [6.796, 2.461, 20.825], [5.111, 6.507, 14.409], [9.634, 5.878, 15.663], [7.21, 3.576, 16.766], [0.303, 2.356, 18.964], [9.443, 7.574, 19.078], [0.586, 3.285, 15.265], [0.021, 5.713, 14.287], [10.122, 9.445, 17.06], [2.797, 4.994, 15.054], [5.138, 3.958, 13.391], [2.161, 10.319, 9.764], [1.835, 2.273, 17.082], [5.932, 5.166, 14.338]]}, "structure_after_r2SCAN": {"cell_angstrom": [10.5, 10.5, 30.0], "elements": "O O Si O O Si O O O O Si Si O Si O O Si Si Si O Si O O O Si Si O O O O Si Si O O O O Si O O O O O Si O Si Si O Si O O O O Si O O O O O O O O Si O Si Si Si O O Si O O O O O Hf O O O O O O Hf Hf Hf Hf O Hf Hf O O O O O O O Hf O Hf O O O O O O Hf O Hf Hf O O Hf O Hf O O O O O Hf Hf Hf O O Hf O O O Hf O O O Hf Hf O O Hf O O O O Hf Hf O O O O V O O V O O O O Lu V O O V V Lu O O O O O O O O V", "tags": "10011100110111100111001010010100011010000001010000110001011001111111010121122121211112211111222221211221122211222122111111112222111221221211222211111111111111111111111111", "positions_angstrom": [[9.256, 3.83, 12.173], [4.109, 6.675, 7.486], [1.584, 4.051, 8.009], [9.17, 9.208, 12.123], [7.427, 5.306, 11.061], [2.078, 3.115, 10.679], [2.352, 7.379, 5.733], [8.678, 5.124, 7.626], [3.105, 2.078, 10.007], [8.895, 3.279, 9.702], [1.629, 8.667, 6.453], [8.508, 5.269, 12.252], [0.489, 7.992, 13.562], [1.91, 8.644, 9.687], [6.782, -0.03, 12.15], [1.655, 8.47, 8.08], [7.398, 9.168, 8.542], [4.04, 7.659, 11.528], [8.209, 10.295, 11.411], [9.13, 9.508, 15.017], [3.836, 0.393, 6.311], [2.869, 3.189, 7.541], [3.094, 6.963, 12.572], [0.127, 3.354, 7.845], [4.504, 3.127, 12.087], [7.943, 5.652, 6.262], [7.91, 9.407, 5.442], [3.25, 7.855, 10.11], [6.96, 10.434, 7.622], [5.255, 6.627, 11.163], [5.672, 6.67, 7.906], [6.789, 10.482, 6.001], [5.194, 10.15, 5.761], [0.707, 8.238, 10.752], [4.539, 9.13, 12.118], [5.534, 3.272, 6.667], [10.241, 7.99, 12.068], [0.074, 8.82, 5.966], [6.182, 8.06, 8.602], [6.534, 6.389, 6.575], [7.602, 4.289, 5.39], [2.514, 9.981, 6.059], [3.943, 3.288, 6.312], [4.95, 0.211, 10.159], [9.007, 8.393, 6.168], [0.954, 1.242, 15.949], [3.984, 0.674, 7.916], [2.973, 6.073, 6.48], [8.116, 2.613, 7.293], [3.692, 1.853, 5.557], [0.652, 2.462, 11.031], [1.811, 4.31, 9.617], [9.042, 3.619, 8.141], [3.614, 4.779, 5.658], [7.008, 1.477, 5.357], [5.225, 3.849, 10.814], [8.846, 6.849, 5.615], [2.912, 3.584, 12.018], [7.718, 5.242, 13.7], [8.65, 8.45, 7.766], [5.913, 5.393, 8.874], [3.558, 0.642, 9.452], [8.904, 1.25, 11.377], [9.548, 2.694, 11.067], [5.219, 0.063, 11.749], [5.916, 5.304, 10.5], [9.504, 6.536, 11.993], [4.669, 1.517, 12.335], [7.038, 2.917, 6.127], [7.894, 9.696, 9.95], [1.665, 5.462, 7.231], [10.213, 0.929, 16.946], [1.07, 4.937, 24.574], [2.115, 3.402, 18.713], [3.301, 3.275, 20.422], [8.71, 6.678, 22.565], [5.99, -0.317, 22.76], [0.798, 4.89, 16.993], [8.755, 1.426, 24.52], [7.241, -0.056, 18.781], [1.065, 1.437, 24.579], [5.937, 8.61, 18.64], [3.436, 6.745, 20.502], [0.674, 4.925, 19.155], [5.911, 1.446, 19.359], [1.063, 8.44, 24.58], [7.463, 3.177, 24.147], [8.617, 6.681, 20.492], [4.396, 8.041, 17.334], [9.852, 8.426, 20.938], [7.57, 1.048, 16.313], [9.826, 4.895, 20.923], [8.71, 3.175, 22.562], [8.755, 8.423, 24.526], [5.99, 3.182, 22.757], [2.212, 6.688, 24.151], [0.74, -0.315, 22.763], [3.236, -0.337, 20.417], [3.46, 6.694, 22.564], [1.867, -0.485, 18.911], [9.694, -0.65, 18.887], [8.71, -0.326, 22.567], [5.99, 6.686, 22.759], [2.095, 5.077, 20.585], [2.368, 3.553, 16.513], [0.738, 6.687, 22.764], [4.874, 1.433, 23.046], [7.461, 6.678, 24.15], [7.45, 2.689, 18.439], [4.653, 1.478, 20.933], [2.21, -0.313, 24.154], [8.76, 4.922, 24.52], [10.126, 1.432, 23.049], [2.234, 1.51, 20.542], [6.314, 1.431, 24.574], [3.506, 8.439, 24.525], [4.726, -0.184, 18.952], [4.595, 8.494, 20.878], [8.636, 3.108, 20.397], [8.642, -0.609, 17.079], [0.709, 8.422, 19.221], [2.067, 8.327, 20.739], [2.359, 7.066, 15.689], [8.475, -0.334, 20.46], [3.461, 3.186, 22.561], [3.511, 4.938, 24.515], [3.508, 1.441, 24.523], [10.128, 4.932, 23.048], [5.213, 6.631, 19.278], [4.587, 4.937, 20.952], [7.352, 4.95, 20.177], [10.124, 8.434, 23.052], [7.459, -0.322, 24.152], [9.218, 6.352, 15.982], [6.317, 4.931, 24.571], [4.878, 4.934, 23.043], [10.012, 3.289, 18.981], [0.74, 3.182, 22.763], [6.582, 5.165, 17.713], [9.831, 1.353, 20.783], [2.215, 3.185, 24.149], [4.873, 8.435, 23.05], [6.313, 8.431, 24.578], [3.461, -0.308, 22.568], [8.902, 3.516, 16.068], [4.956, 3.307, 19.048], [3.218, 6.836, 17.123], [7.384, 8.246, 20.162], [3.705, 5.243, 17.32], [5.86, 4.981, 19.107], [2.159, 6.92, 18.625], [7.311, 8.451, 17.252], [6.267, 3.406, 15.787], [1.126, -0.079, 14.96], [2.24, 5.783, 13.957], [10.68, 8.95, 15.108], [7.32, 1.495, 20.773], [5.448, 5.982, 14.997], [9.994, 4.985, 15.717], [7.571, 2.69, 16.674], [0.818, 1.434, 18.909], [9.993, 6.653, 19.03], [0.889, 2.703, 15.29], [0.21, 5.151, 14.207], [10.658, 8.613, 16.798], [3.168, 4.225, 14.932], [5.272, 3.886, 13.305], [2.279, 10.221, 9.829], [2.249, 1.501, 16.935], [6.206, 4.701, 14.493]]}, "run_times": ["melt and quench of 2 cells with the learned potential PET-MAD, 64 runs (170 atoms): 2,165 to 5,495 s each on 4 vCPUs (AMD EPYC, Intel Xeon).", "r²SCAN relaxation, 128 runs (170 atoms): 115 to 897 s each on 16 vCPUs (AMD EPYC, Intel Xeon).", "HSE06 single point, 4 runs (170 atoms): 672 to 1,406 s each on 16 vCPUs (AMD EPYC, Intel Xeon)."]}